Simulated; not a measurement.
{"formula": "RbLiAcCl5", "space_group": "C2/c", "property": "electric field gradients and quadrupole couplings", "method": {"name": "r²SCAN+rVV10", "program": "dft", "known_error": "In our tests on 74 crystals, 83 quadrupole couplings of various elements lay typically 10% from the measured ones, and within 25% four times in five, though small ones can be far off."}, "notes": ["The gradients are for atoms at rest. Vzz is the tensor's principal value of largest size. A coupling is the size of eQVzz/h, for the isotope's tabulated quadrupole moment Q (Stone, IAEA, INDC(NDS)-0833, 2021). A site's number counts its element's sites in the structure's order.", "We haven't compared a gradient at Ac with measurement, so the known error doesn't cover it.", "The values leave out spin–orbit coupling.", "The remaining notes are on the crystal's structure and ground state.", "The gap of a halide in r²SCAN+rVV10 is typically 25 to 35% too narrow, by our tests."], "caution": "Some of these results are doubtful; see the notes after them.", "values": {"sites": {"Rb": {"Vzz_1e21_V_per_m2": 4.9, "asymmetry": 0.14, "isotope": "87Rb", "quadrupole_coupling_size_MHz": 15.8, "highest_NQR_line_MHz": 7.93}, "Li": {"Vzz_1e21_V_per_m2": 0.028, "asymmetry": 0.81, "isotope": "7Li", "quadrupole_coupling_size_MHz": 0.027, "highest_NQR_line_MHz": 0.015}, "Ac": {"Vzz_1e21_V_per_m2": 12.3, "asymmetry": 0.56}, "Cl1": {"Vzz_1e21_V_per_m2": -2.73, "asymmetry": 0.73, "Vzz_axis": "at 89° to its shortest bond (to Ac)", "isotope": "35Cl", "quadrupole_coupling_size_MHz": 5.39, "highest_NQR_line_MHz": 2.93}, "Cl2": {"Vzz_1e21_V_per_m2": 2.54, "asymmetry": 0.17, "Vzz_axis": "at 30° to its shortest bond (to Li)", "isotope": "35Cl", "quadrupole_coupling_size_MHz": 5.02, "highest_NQR_line_MHz": 2.52}, "Cl3": {"Vzz_1e21_V_per_m2": 2.93, "asymmetry": 0.42, "Vzz_axis": "at 21° to its shortest bond (to Li)", "isotope": "35Cl", "quadrupole_coupling_size_MHz": 5.78, "highest_NQR_line_MHz": 2.97}}}, "structure": {"cell": {"a": 8.891, "b": 12.409, "c": 10.162, "beta": 110.32}, "sites": [["Rb", "4e", 0, 0.3651, 0.25], ["Li", "4e", 0, 0.6866, 0.25], ["Ac", "4a", 0, 0, 0], ["Cl", "4e", 0, 0.1073, 0.25], ["Cl", "8f", 0.1262, 0.2007, 0.6328], ["Cl", "8f", 0.1746, 0.4256, 0.9352]], "relaxed_in": "r²SCAN+rVV10", "starting_structure": "a calculated one from the Alexandria database"}, "ground_state": {"method": "r²SCAN+rVV10", "program": "dft", "energy_above_hull_meV_per_atom": 130, "magnetic_order": "none"}, "notes_on_the_results": {"notes": ["By Löwdin's projections, Cl1's p orbital along the axis of Vzz holds 1.84 electrons, and the two across it 1.79 each on average; Cl2's p orbital along the axis of Vzz holds 1.83 electrons, and the two across it 1.88 each on average; Cl3's p orbital along the axis of Vzz holds 1.83 electrons, and the two across it 1.88 each on average. These counts move charge from anions to cations, so they compare only between sites with like neighbours, and to about 0.03 electron. In our tests an imbalance of under 0.2 electron followed the gradient poorly.", "Where the asymmetry is near 1, Vzz's sign and axis say little."]}, "run_times": {"this_property": ["r²SCAN+rVV10 single point with electric field gradients (16 atoms, 84 k-points): 17 s on 16 vCPUs (Intel Xeon).", "r²SCAN+rVV10 single point (16 atoms, 84 k-points): 28 s on 16 vCPUs (Intel Xeon).", "Together these used 12 vCPU-minutes."]}}